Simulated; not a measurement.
{"formula": "Sc6Fe2Si", "space_group": "Immm", "property": "orbital make-up of the electronic states", "method": {"name": "r²SCAN, with Löwdin's projections of the states", "program": "our DFT code", "known_error": "In our tests on 61 crystals, our DFT code and VASP agreed within 0.05 eV on a centre and 1 point on a share nine times in ten, but another choice of orbitals often changes a share by 10 to 60% of itself, and typically moves a centre by 0.1 eV, or by 0.3 for an early metal's d and 0.7 for a metal's p."}, "notes": ["Our DFT code projects the states on free atoms' orbitals, made orthogonal by Löwdin's method, and our own script averages over energy, so counts and shares are approximate.", "A shell's centre is the mean energy of the middle 80% of its filled states, over all its element's atoms, and its marks are the means around their 10% and 90% points. Its count includes its share of the bonds, so a formally empty shell has one too.", "Energies are from the Fermi level, and states are counted down to −12 eV, or −17 for Sc 3d and Si 3p. A shell may have gaps between its marks, so its centre is a mean and needn't be a level. Weight in a distant band can pull a mark far out, and the centre too.", "Densities of states are of both spins, and are converged to about 5%, except beside narrow peaks and in dips. Those at the Fermi level are averaged over about 0.1 eV, so beside a steep edge they take in its tail.", "The rest of the states lies in shells that aren't named, such as most elements' outer s, or in no orbital, as between the atoms. Most metals' empty p shells aren't projected on, so their neighbours' counts and shares take in part of that weight.", "The d shell of Sc is wide enough to take in part of the neighbours' states, so its weight in the filled states and at the Fermi level can be too high.", "The remaining notes are on the crystal's structure and ground state.", "r²SCAN puts the magnetic metals Cr, Fe and Co too low in energy beside many of their compounds, so one that has been made can seem unstable, most of all where that element is among its competing phases.", "r²SCAN can give a metal moments that are too large, or that the real one lacks, and can choose the wrong order."], "caution": "The crystal's structure or ground state is in some doubt; see the notes after the results.", "structure": {"cell": {"a": 8.902, "b": 8.734, "c": 9.141}, "sites": [["Sc", "8l", 0, 0.2968, 0.242], ["Sc", "8m", 0.2058, 0, 0.1808], ["Sc", "8n", 0.2715, 0.3183, 0], ["Fe", "4g", 0, 0.1302, 0], ["Fe", "4i", 0, 0, 0.3829], ["Si", "2b", 0, 0.5, 0.5], ["Si", "2d", 0.5, 0, 0.5]], "relaxed_in": "r²SCAN", "starting_structure": "a calculated one from the Alexandria database"}, "values": {"filled_shells": {"Sc 3d": {"electrons_per_atom": 1.9, "centre_eV": -1.44, "lower_mark_eV": -3.3, "upper_mark_eV": -0.2}, "Fe 3d": {"electrons_per_atom": 6.9, "centre_eV": -2.24, "lower_mark_eV": -3.5, "upper_mark_eV": -0.8}, "Si 3p": {"electrons_per_atom": 3.5, "centre_eV": -2.59, "lower_mark_eV": -4.0, "upper_mark_eV": -1.2}}, "states_at_the_fermi_level_per_eV_per_atom": 0.72, "mean_states_per_eV_per_atom_in_ranges_from_the_fermi_level": {"−1.5 to 0 eV": 0.9, "−0.3 to 0 eV": 0.8, "0 to 0.3 eV": 0.68, "0 to 1.5 eV": 1.25}, "shares_at_the_fermi_level_percent": {"Sc 3d": 63, "Fe 3d": 19, "Si 3p": 1, "the rest": 17}, "states_at_the_fermi_level_per_eV_per_atom_of_its_element": {"Sc 3d": 0.68, "Fe 3d": 0.61, "Si 3p": 0.087}}, "ground_state": {"method": "r²SCAN", "program": "our DFT code", "energy_above_hull_meV_per_atom": 98, "magnetic_order": "ferromagnetic", "kind_of_order_is_decided_in_this_method": false}, "notes_on_the_results": {"notes": ["Within 1.5 eV of the Fermi level the density of states, per eV and atom and averaged over about 0.1 eV, is highest (1.91) at +1.10 eV. Within 1.5 eV of the Fermi level it is lowest (0.62) at −0.70 eV.", "The remaining notes are on the crystal's structure and ground state.", "The magnetic order is undecided, since the lowest states are too close to rank with confidence."]}, "run_times": {"this_property": ["Our DFT code, r²SCAN single point with density of states (18 atoms, 6×6×6 k-mesh, 11×11×11 k-mesh for the density of states, spin-polarised): 2.5 min on 16 vCPUs (AMD EPYC)."]}}